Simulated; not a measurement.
{"formula": "TaSe2", "space_group": "P6_3mc", "property": "phonon-limited electrical resistivity", "method": {"name": "An attempt at harmonic phonons and their coupling to the electrons by linear response in r²SCAN, without spin–orbit coupling", "program": "dft", "known_error": "In our tests, several metals that have been made had an imaginary phonon in PBEsol, and of the 48 that didn't, three had one in r²SCAN."}, "notes": ["The run wasn't on the structure given, but on the one to which it relaxes again in r²SCAN without dispersion forces or moments.", "The remaining notes are on the crystal's structure and ground state.", "The magnetic orders were compared without spin–orbit coupling, which is strong on Ta, and can change which is lowest."], "caution": "The crystal's structure or ground state is in some doubt; see the notes after the results.", "structure": {"cell": {"a": 3.455, "c": 25.884}, "sites": [["Ta", "2b", "1/3", "2/3", 0], ["Ta", "2b", "1/3", "2/3", 0.2492], ["Se", "2a", 0, 0, 0.0642], ["Se", "2a", 0, 0, 0.4356], ["Se", "2b", "1/3", "2/3", 0.685], ["Se", "2b", "1/3", "2/3", 0.8136]], "relaxed_in": "r²SCAN+rVV10", "starting_structure": "a calculated one from the Materials Project"}, "values": {"resistivity_300K_microohm_cm": null}, "ground_state": {"method": "r²SCAN+rVV10", "program": "dft", "energy_above_hull_meV_per_atom": 0, "magnetic_order": "ferromagnetic", "kind_of_order_is_decided_in_this_method": false}, "notes_on_the_results": {"notes": ["No value is given. The ground state has moments, which a run in PBEsol didn't keep, and this calculation is of the crystal without them.", "In r²SCAN it has an imaginary harmonic phonon, of 8.4i meV at q = (0.5, 0, 0) in the reciprocal axes of the cell that is given. The crystal may distort, or be held by its atoms' own motion, or the functional may be wrong. Over the two modes of that frequency, Ta has 66% of the atoms' mean square displacement and Se 34%. That displacement is 71% in the plane of a and b and 29% along c. Of the mean square motion between Ta and its nearest neighbours (Se), 4% is along the bonds and the rest across them. The run stops at the first phonon past about 2.5i meV, so any that it hadn't reached may be more strongly imaginary.", "The remaining notes are on the crystal's structure and ground state.", "The magnetic order is undecided, since the lowest states are too close to rank with confidence. DFT often gives a metal weak moments that the real one lacks, so this one's may not be real.", "Spin–orbit coupling takes the ground state's density of states at the Fermi level from 0.45 to 0.61 per eV per atom. So large a change may come from a sharp peak, and is then unreliable.", "Spin–orbit coupling takes the ground state's largest spin moment from 0.41 to 0.27 μB."]}, "run_times": {"this_property": ["r²SCAN single point (12 atoms, 49 k-points): 13 s on 4 vCPUs (AMD EPYC).", "r²SCAN relaxation, 2 runs (12 atoms): 18 s (242 k-points, 6 steps) and 23 s (392 k-points, 4 steps) on 16 vCPUs (AMD EPYC).", "r²SCAN DFPT electron–phonon coupling with its ground state, Boltzmann resistivity and Eliashberg equations, stopped early after an imaginary phonon (12 atoms, 128 k-points, 16-point q-mesh): 67 min on 60 vCPUs (Intel Xeon).", "Together these used 67 vCPU-hours."]}}